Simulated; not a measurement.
{"series": "Guests put into the same voids of amorphous Ni₆₀Nb₄₀, in which only the guest changes", "guest": "Ti", "host": "amorphous Ni₆₀Nb₄₀", "what": "One extra Ti atom, put in turn into each cell's roomiest void and the roomiest that lies 4.5 Å or more from that, and the lowest way that was found out of the place in which it comes to rest. That can be the site of a host atom, which it has pushed away. These are single hops, often uphill or with neighbours moving too, and not a path across the film.", "method": "Plane-wave PAW DFT in our DFT code, in neutral cells at the host's own lattice, with a Gaussian smearing of 0.1 eV and no vibrational terms. r²SCAN relaxed the atoms to about 0.025 eV/Å, and ran climbing-image elastic bands to 0.06, at the one k-point (¼, ¼, ¼) and without the program's default test that a top has only one unstable direction. Its energies are single points with a search for lower electronic states, on a shifted 2×2×2 mesh, with a smooth cutoff centred on 510 eV, and are extrapolated to no smearing. PBEsol and RPBE have the same structures, scaled to the host's volume in that functional, with no relaxation or search of their own, so a very low barrier can come out negative. They start from r²SCAN's state, or for a foreign guest from V to Ni afresh, with a moment on it.", "search": "The learned potential PET-MAD-S 1.6 let the guest fall, up to six times, to any lower state that it found within 2 Å or behind a barrier under 0.3 eV. It then pulled it in up to 16 directions until it rested in a well 2 Å or more away, and relaxed up to six of those paths. r²SCAN ran up to four of the lowest. From r²SCAN's start, another learned potential then made bands to up to 32 points around the guest, and r²SCAN ran up to three of the lowest. Where r²SCAN met a lower start, both searches proposed again from there, for up to six rounds in all. r²SCAN's lowest band from the last start that moves the guest 1.8 Å or more is given, with any that ends in a well preferred. In 1 of the voids a like guest's result pointed to a much lower path or site, so its path, or its whole structure with this guest in its place, was tried too, with more rounds from any lower start. ", "definitions": "The solution energy is the cell's with the guest, less the host's and that of an atom of the guest's element. Where the host relaxed to a lower state once the guest was taken out, that state is the reference (host_settled_by_eV). The barrier is the path's top over its start, and the top over the element is the sum of those two. Any settling of the glass along the path counts in its top and end. An element's reference is its crystal, relaxed in each functional: hexagonal close-packed Ti. A rate is (kT/h) exp(−barrier/kT), with that prefactor assumed, for a guest that is already at the start. It ignores the hop back, and so is no rate of diffusion. Neighbours lie within 0.45 Å of the sum of the two covalent radii. Charges and volumes are Bader's, and are null where the program warned of unstable basins at or beside the guest, and for Be, whose charges proved erratic. Moments are Hirshfeld's, and in a host that is otherwise no magnet a small one on the cell alone may be an artefact. atoms_near lists those within 3.6 Å of the guest, by their x, y and z from it in Å. band is at the one k-point, and gives each image's distance of the guest from its start in Å, and its energy in eV. Of the other bands, an unfinished one was usually stopped as too high, so its top is no saddle, and one to no well ends under 0.05 eV below its top. band's_warnings are the program's own codes. estimated_change_at_a_relaxed_volume_eV comes from the pressures and the bulk modulus, and isn't included in any value.", "lab_check": "This missed its check. In 16 scored cases in glasses of metals alone, the main method's mean barrier was on average 48% from the measured activation energy of diffusion (Hahn et al., 1987; Dörner and Mehrer, 1991; Sharma et al., 1994; Faupel et al., 2003; Rigoni et al., 2024), and too low in all, where our mark was 20%. So these single hops' barriers and rates shouldn't be taken for those of long-range diffusion. Changes between guests in one glass were off by a mean of 0.18 eV, or 65% of their measured size, and 8 of the 8 over 0.3 eV had the right sign. Ag's mean barrier in CuZr was 32% over a doubtful measurement that we had set aside beforehand. No solution energy was checked.", "known_errors": "Sites differ, so in nitrides and carbides a case's mean solution energy has a standard error of about 0.24 eV (34% of its typical size), and its mean barrier one of 0.23 eV (18%). In other hosts those are 0.16 eV (26%) and 0.18 eV (16%). A missed path leaves a barrier too high, and a missed site leaves a solution energy too high and usually its barrier too low. A settling of the glass that no run exposed counts as binding, and leaves a solution energy too low. The later rounds of the search lowered the first round's top by over 0.1 eV in 161 of 791 voids. In 5% of hops the motion across the top is chiefly the host's, so the barrier of the guest's own step may differ. In 15 cases, a search twice as hard from another seed moved 90 solution energies by a mean of 0.24 eV (31% of their mean size): 22 down and 14 up by over 0.1 eV, and at worst by 2.0. It moved 88 barriers by a mean of 0.29 eV (22% of their mean size): 22 down and 24 up by over 0.1 eV, and at worst by 2.5. It moved those 15 cases' mean barriers by a mean of 0.16 eV (12% of their mean size). Going from the one k-point to the mesh moved 1309 barriers of voids and vacancies by a mean of 0.05 eV (5% of their mean size), and a 3×3×3 mesh then moved 16 voids' barriers by a mean of 0.02 eV (1% of their mean size). VASP's r²SCAN, on the same structures, differed from 23 barriers by a mean of 0.005 eV (0.5% of their mean size). The test of a top's order left 13 voids' barriers unchanged, 12 of them in metallic glasses. Three more, in trial cells of nitrides, gave no comparison, as the repeat found a lower start. No larger cell was tried.", "the_host": {"cells": "3 periodic cells with no surface, chosen from four or five for a low energy and no strong Bragg peak, though so small a cell can be partly ordered or demixed. Learned potentials quenched them from the melt (NEP89, under 1 GPa, at about 1, 2 and 6 K/ps). The learned PET-MAD-S 1.6 annealed each briefly and kept whichever of 580 or more local disturbances, swaps of unlike atoms among them, lowered it, and r²SCAN relaxed it to about zero stress. Such a glass can still settle further, and a deposited film can be more porous, less pure or crystalline.", "atoms_in_a_cell": {"Nb": 40, "Ni": 60}, "in_r²SCAN_without_spin": {"density_g_cm3": 8.9, "one_cell's_rough_bulk_modulus_GPa": 210, "states_at_the_Fermi_level_per_eV_and_atom": 0.9, "mean_Bader_charges_e": {"Nb": 0.94, "Ni": -0.62}}}, "over_the_voids": {"solution_energy_eV": {"count": 6, "mean": {"r²SCAN": -0.09, "PBEsol": -0.07, "RPBE": -0.03}, "r²SCAN's_range": [-0.53, 1.07], "r²SCAN's_standard_error": 0.25, "methods'_agreement_beyond_0.05_eV": {"on_each_member's_sign": {"agree": 6, "disagree": 0}, "on_each_pair's_order": {"agree": 13, "disagree": 0, "too_close_to_tell": 2}}}, "barrier_eV": {"count": 6, "mean": {"r²SCAN": 1.54, "PBEsol": 1.53, "RPBE": 1.42}, "r²SCAN's_range": [1.02], "r²SCAN's_standard_error": 0.2, "methods'_agreement_beyond_0.05_eV": {"on_each_member's_sign": {"agree": 6, "disagree": 0}, "on_each_pair's_order": {"agree": 12, "disagree": 0, "too_close_to_tell": 3}}}, "top_over_the_element_eV": {"count": 6, "mean": {"r²SCAN": 1.45, "PBEsol": 1.46, "RPBE": 1.39}, "r²SCAN's_range": [0.71, 2.1], "r²SCAN's_standard_error": 0.21, "methods'_agreement_beyond_0.05_eV": {"on_each_member's_sign": {"agree": 6, "disagree": 0}, "on_each_pair's_order": {"agree": 15, "disagree": 0}}}}, "voids": [{"cell": 1, "took_the_site_of_a_host_atom": "Nb", "solution_energy_eV": {"r²SCAN": 0.13, "PBEsol": 0.13, "RPBE": 0.13}, "barrier_eV": {"r²SCAN": 1.38, "PBEsol": 1.34, "RPBE": 1.25}, "top_over_the_element_eV": {"r²SCAN": 1.51, "PBEsol": 1.48, "RPBE": 1.38}, "end_over_start_eV": {"r²SCAN": 1.17, "PBEsol": 1.18, "RPBE": 1.04}, "log10_of_the_hop's_rate_per_s": {"100 °C": {"r²SCAN": -5.8, "PBEsol": -5.3, "RPBE": -4.0, "spread": 1.8}, "400 °C": {"r²SCAN": 2.8, "PBEsol": 3.1, "RPBE": 3.8, "spread": 1.0}}, "in_r²SCAN": {"start's_distance_from_the_void_Å": 2.0, "at_the_start": {"neighbours": {"Nb": {"count": 8, "shortest_Å": 2.63, "mean_Å": 3.04}, "Ni": {"count": 6, "shortest_Å": 2.34, "mean_Å": 2.68}}, "charge_e": 1.15, "volume_Å³": 10.6, "moment_μB": 0.0, "atoms_near": "Ni -1.91 0.90 1.00; Ni 2.14 -1.07 -0.66; Ni 2.18 0.92 0.94; Nb 0.75 0.28 -2.50; Ni 0.35 0.86 2.55; Nb -2.37 -1.30 -0.64; Ni -1.38 2.23 -1.01; Nb 1.48 -1.37 1.97; Nb -1.60 -1.34 2.12; Nb 0.22 2.86 1.04; Ni 2.48 1.52 -1.27; Nb -0.20 -3.21 0.34; Nb 0.12 -2.34 -2.34; Nb -2.30 0.40 -2.62"}, "host_atoms_displaced_over_1_Å_at_the_start": {"Nb": 1, "Ni": 1}, "rise_in_the_cell's_pressure_on_insertion_GPa": 2.6, "estimated_change_at_a_relaxed_volume_eV": {"solution_energy": -0.13, "barrier": -0.03}, "at_the_top": {"neighbours": {"Nb": {"count": 8, "shortest_Å": 2.56, "mean_Å": 3.07}, "Ni": {"count": 5, "shortest_Å": 2.36, "mean_Å": 2.51}}, "charge_e": 1.14, "volume_Å³": 10.4, "moment_μB": 0.0, "atoms_near": "Ni 2.02 0.99 -0.72; Ni 1.42 -0.18 1.95; Ni -1.79 1.10 -1.21; Nb -2.30 -1.11 0.16; Nb 2.00 -1.61 -0.44; Ni -0.94 -0.41 2.42; Ni 0.10 -2.36 1.31; Nb -1.94 1.67 1.37; Nb 0.05 2.96 -0.67; Nb 0.04 0.78 -3.02; Nb -0.41 -2.97 -1.41; Nb 2.19 2.24 1.36; Ni 1.95 -0.77 -2.77"}, "moving_most_across_the_top": "the guest", "at_the_end": {"neighbours": {"Nb": {"count": 7, "shortest_Å": 2.71, "mean_Å": 2.95}, "Ni": {"count": 5, "shortest_Å": 2.37, "mean_Å": 2.54}}, "charge_e": 1.14, "volume_Å³": 10.4, "moment_μB": 0.0}, "jump_Å": 2.3, "neighbours_left_behind": 7, "other_atoms_that_moved_over_1_Å": ["Ni 2.3", "Ni 2.3", "Ni 1.5", "Nb 1.5"], "band": [[0.0, 0.0], [0.6, 0.58], [0.9, 0.84], [0.8, 1.3], [1.1, 1.33], [1.7, 1.4], [2.3, 1.2]], "other_bands'_tops_eV": ["1.76", "1.81", "2.10 (unfinished)", "2.61 (unfinished)", "2.67 (unfinished)"], "moved_with_spin": false, "rise_in_the_cell's_pressure_from_start_to_top_GPa": 0.3}}, {"cell": 1, "solution_energy_eV": {"r²SCAN": -0.48, "PBEsol": -0.44, "RPBE": -0.32}, "barrier_eV": {"r²SCAN": 1.47, "PBEsol": 1.38, "RPBE": 1.28}, "top_over_the_element_eV": {"r²SCAN": 1.0, "PBEsol": 0.94, "RPBE": 0.95}, "end_over_start_eV": {"r²SCAN": 1.31, "PBEsol": 1.19, "RPBE": 1.06}, "log10_of_the_hop's_rate_per_s": {"100 °C": {"r²SCAN": -7.0, "PBEsol": -5.8, "RPBE": -4.4, "spread": 2.6}, "400 °C": {"r²SCAN": 2.1, "PBEsol": 2.8, "RPBE": 3.6, "spread": 1.5}}, "in_r²SCAN": {"start's_distance_from_the_void_Å": 0.5, "at_the_start": {"neighbours": {"Nb": {"count": 6, "shortest_Å": 2.75, "mean_Å": 3.04}, "Ni": {"count": 6, "shortest_Å": 2.25, "mean_Å": 2.35}}, "charge_e": 1.2, "volume_Å³": 9.4, "moment_μB": 0.0}, "host_atoms_displaced_over_1_Å_at_the_start": {}, "rise_in_the_cell's_pressure_on_insertion_GPa": 2.39, "estimated_change_at_a_relaxed_volume_eV": {"solution_energy": -0.11, "barrier": -0.02}, "at_the_top": {"neighbours": {"Nb": {"count": 5, "shortest_Å": 2.5, "mean_Å": 2.99}, "Ni": {"count": 9, "shortest_Å": 2.21, "mean_Å": 2.78}}, "charge_e": 1.18, "volume_Å³": 10.2, "moment_μB": 0.0, "atoms_near": "Ni 1.21 1.80 -0.45; Ni -2.09 0.71 -0.30; Ni -0.44 -2.03 -0.95; Nb 1.52 -1.39 1.42; Ni 2.94 0.27 -0.15; Ni 1.23 0.45 -2.69; Nb -0.65 2.51 1.51; Nb -2.25 -1.73 1.03; Ni 1.97 1.25 1.93; Ni -2.04 0.27 2.23; Ni -1.16 -0.04 -2.90; Ni 0.16 0.48 3.13; Nb 2.17 -1.68 -1.60; Nb -0.53 2.31 -2.20; Ni -0.16 -3.41 1.03"}, "moving_most_across_the_top": "the guest", "at_the_end": {"neighbours": {"Nb": {"count": 5, "shortest_Å": 2.39, "mean_Å": 2.94}, "Ni": {"count": 8, "shortest_Å": 2.27, "mean_Å": 2.63}}, "charge_e": 1.19, "volume_Å³": 9.8, "moment_μB": 0.0}, "jump_Å": 2.22, "neighbours_left_behind": 6, "other_atoms_that_moved_over_1_Å": ["Nb 1.1"], "band": [[0.0, 0.0], [0.1, 0.06], [0.4, 0.36], [0.7, 0.77], [1.2, 1.27], [1.6, 1.39], [1.9, 1.29], [2.2, 1.17]], "other_bands'_tops_eV": ["1.39", "1.39", "1.39", "1.72 (to no well)", "2.01 (unfinished)"], "moved_with_spin": false, "rise_in_the_cell's_pressure_from_start_to_top_GPa": 0.24}}, {"cell": 2, "solution_energy_eV": {"r²SCAN": 1.07, "PBEsol": 1.0, "RPBE": 0.91}, "barrier_eV": {"r²SCAN": 1.02, "PBEsol": 1.09, "RPBE": 1.06}, "top_over_the_element_eV": {"r²SCAN": 2.1, "PBEsol": 2.09, "RPBE": 1.97}, "end_over_start_eV": {"r²SCAN": -0.3, "PBEsol": -0.3, "RPBE": -0.21}, "log10_of_the_hop's_rate_per_s": {"100 °C": {"r²SCAN": -0.9, "PBEsol": -1.8, "RPBE": -1.5, "spread": 0.9}, "400 °C": {"r²SCAN": 5.5, "PBEsol": 5.0, "RPBE": 5.2, "spread": 0.5}}, "in_r²SCAN": {"start's_distance_from_the_void_Å": 1.4, "at_the_start": {"neighbours": {"Nb": {"count": 6, "shortest_Å": 2.66, "mean_Å": 2.77}, "Ni": {"count": 7, "shortest_Å": 2.39, "mean_Å": 2.74}}, "charge_e": 1.03, "volume_Å³": 10.5, "moment_μB": 0.0}, "host_atoms_displaced_over_1_Å_at_the_start": {"Nb": 1, "Ni": 1}, "rise_in_the_cell's_pressure_on_insertion_GPa": 2.58, "estimated_change_at_a_relaxed_volume_eV": {"solution_energy": -0.13, "barrier": -0.06}, "at_the_top": {"neighbours": {"Nb": {"count": 7, "shortest_Å": 2.54, "mean_Å": 2.99}, "Ni": {"count": 6, "shortest_Å": 2.25, "mean_Å": 2.7}}, "charge_e": 1.04, "volume_Å³": 10.7, "moment_μB": 0.0, "atoms_near": "Ni -1.71 0.11 -1.46; Ni -1.95 -0.59 1.10; Nb 1.71 1.43 1.22; Ni 2.26 -1.14 0.75; Nb 0.97 -2.10 -1.28; Ni 2.47 0.39 -1.09; Nb 0.49 -0.79 2.71; Nb 0.51 0.71 -2.77; Nb -1.90 2.19 0.20; Ni -1.05 1.23 2.55; Ni -2.32 -2.15 -0.72; Nb 1.25 2.97 -0.94; Ni -0.99 -1.70 -2.76; Ni -1.15 2.40 -2.35"}, "moving_most_across_the_top": "the guest", "at_the_end": {"neighbours": {"Nb": {"count": 5, "shortest_Å": 2.39, "mean_Å": 2.87}, "Ni": {"count": 8, "shortest_Å": 2.4, "mean_Å": 2.64}}, "charge_e": 1.08, "volume_Å³": 9.9, "moment_μB": 0.0}, "jump_Å": 2.79, "neighbours_left_behind": 7, "other_atoms_that_moved_over_1_Å": ["Nb 1.9", "Nb 1.6", "Ni 1.6", "Ni 1.3"], "band": [[0.0, 0.0], [0.1, 0.29], [0.2, 0.52], [0.5, 0.83], [0.8, 1.0], [1.1, 0.87], [1.5, 0.79], [2.1, 0.44], [2.5, -0.1], [2.8, -0.37]], "other_bands'_tops_eV": ["1.00", "1.21", "1.21 (unfinished)", "1.33 (unfinished)", "1.41 (unfinished)"], "moved_with_spin": false, "rise_in_the_cell's_pressure_from_start_to_top_GPa": 0.52}}, {"cell": 2, "took_the_site_of_a_host_atom": "Ni", "solution_energy_eV": {"r²SCAN": -0.37, "PBEsol": -0.22, "RPBE": -0.16}, "barrier_eV": {"r²SCAN": 2.12, "PBEsol": 2.0, "RPBE": 1.89}, "top_over_the_element_eV": {"r²SCAN": 1.75, "PBEsol": 1.78, "RPBE": 1.73}, "end_over_start_eV": {"r²SCAN": 0.78, "PBEsol": 0.6, "RPBE": 0.54}, "log10_of_the_hop's_rate_per_s": {"100 °C": {"r²SCAN": -15.8, "PBEsol": -14.2, "RPBE": -12.7, "spread": 3.1}, "400 °C": {"r²SCAN": -2.7, "PBEsol": -1.9, "RPBE": -1.0, "spread": 1.7}}, "in_r²SCAN": {"start's_distance_from_the_void_Å": 2.7, "at_the_start": {"neighbours": {"Nb": {"count": 7, "shortest_Å": 2.92, "mean_Å": 3.21}, "Ni": {"count": 8, "shortest_Å": 2.26, "mean_Å": 2.51}}, "charge_e": 1.36, "volume_Å³": 9.4, "moment_μB": 0.0, "atoms_near": "Ni -0.89 -1.53 1.40; Ni -0.94 2.20 0.13; Ni 1.55 -0.21 -1.84; Ni -1.11 0.81 2.09; Ni 0.47 -2.44 -0.48; Ni 2.52 0.01 0.55; Ni -0.54 -1.31 -2.20; Ni -2.37 -0.05 -1.52; Nb -0.51 1.32 -2.55; Nb 1.68 2.33 -0.79; Nb 1.28 1.89 1.97; Nb 1.70 -2.20 1.59; Nb -3.14 0.21 0.79; Ni 2.81 -1.91 -0.92; Nb -2.04 -2.76 -0.84; Nb 0.32 -0.45 3.55"}, "host_atoms_displaced_over_1_Å_at_the_start": {"Nb": 2, "Ni": 6}, "rise_in_the_cell's_pressure_on_insertion_GPa": 3.04, "estimated_change_at_a_relaxed_volume_eV": {"solution_energy": -0.19, "barrier": -0.02}, "at_the_top": {"neighbours": {"Nb": {"count": 4, "shortest_Å": 2.61, "mean_Å": 2.86}, "Ni": {"count": 7, "shortest_Å": 2.31, "mean_Å": 2.49}}, "charge_e": 1.17, "volume_Å³": 9.9, "moment_μB": 0.0, "atoms_near": "Ni 0.26 -1.38 1.84; Ni 2.30 0.22 -0.36; Ni 0.89 -0.93 -2.06; Ni 0.32 2.33 0.67; Ni -1.40 0.01 -2.17; Nb -2.13 0.20 1.50; Ni 1.47 -2.18 -0.13; Ni 0.01 0.86 2.53; Nb 0.58 1.64 -2.10; Nb -1.01 -2.72 -0.42; Nb -1.70 2.53 -0.89; Ni -3.28 0.19 -0.83"}, "moving_most_across_the_top": "the guest", "at_the_end": {"neighbours": {"Nb": {"count": 5, "shortest_Å": 2.66, "mean_Å": 2.97}, "Ni": {"count": 9, "shortest_Å": 2.57, "mean_Å": 2.76}}, "charge_e": 1.22, "volume_Å³": 10.6, "moment_μB": 0.0}, "jump_Å": 2.39, "neighbours_left_behind": 8, "other_atoms_that_moved_over_1_Å": ["Ni 2.5", "Ni 2.3", "Ni 2.0", "Nb 1.1"], "band": [[0.0, 0.0], [0.4, 0.57], [0.8, 1.71], [1.3, 2.15], [1.8, 1.97], [2.0, 1.96], [2.1, 1.81], [2.2, 1.36], [2.2, 1.41], [2.3, 1.01], [2.4, 0.74]], "other_bands'_tops_eV": ["2.31", "2.31", "2.56 (unfinished)", "2.77 (unfinished)", "3.25 (unfinished)"], "moved_with_spin": false, "rise_in_the_cell's_pressure_from_start_to_top_GPa": 0.19}}, {"cell": 3, "took_the_site_of_a_host_atom": "Ni", "solution_energy_eV": {"r²SCAN": -0.36, "PBEsol": -0.36, "RPBE": -0.28}, "barrier_eV": {"r²SCAN": 1.07, "PBEsol": 1.11, "RPBE": 0.98}, "top_over_the_element_eV": {"r²SCAN": 0.71, "PBEsol": 0.76, "RPBE": 0.7}, "end_over_start_eV": {"r²SCAN": 0.77, "PBEsol": 0.75, "RPBE": 0.62}, "log10_of_the_hop's_rate_per_s": {"100 °C": {"r²SCAN": -1.6, "PBEsol": -2.2, "RPBE": -0.3, "spread": 1.9}, "400 °C": {"r²SCAN": 5.1, "PBEsol": 4.8, "RPBE": 5.8, "spread": 1.0}}, "in_r²SCAN": {"start's_distance_from_the_void_Å": 2.1, "at_the_start": {"neighbours": {"Nb": {"count": 5, "shortest_Å": 2.62, "mean_Å": 2.99}, "Ni": {"count": 8, "shortest_Å": 2.36, "mean_Å": 2.58}}, "charge_e": 1.17, "volume_Å³": 9.9, "moment_μB": 0.0, "atoms_near": "Ni -0.89 1.08 -1.89; Ni -2.25 0.72 0.21; Ni 1.40 1.19 1.51; Ni -1.39 -1.18 1.60; Ni 1.23 2.06 -0.78; Nb 2.31 -1.02 -0.71; Nb -1.82 -1.81 -1.00; Ni -1.02 1.25 2.26; Ni 0.32 -2.75 0.65; Nb 1.23 -1.12 2.39; Ni 0.54 -2.39 -1.72; Nb -0.81 3.17 0.28; Nb 1.43 0.95 -2.90"}, "host_atoms_displaced_over_1_Å_at_the_start": {"Ni": 1}, "rise_in_the_cell's_pressure_on_insertion_GPa": 2.28, "estimated_change_at_a_relaxed_volume_eV": {"solution_energy": -0.11, "barrier": -0.07}, "at_the_top": {"neighbours": {"Nb": {"count": 7, "shortest_Å": 2.75, "mean_Å": 3.18}, "Ni": {"count": 7, "shortest_Å": 2.27, "mean_Å": 2.66}}, "charge_e": 1.31, "volume_Å³": 10.6, "moment_μB": 0.0}, "moving_most_across_the_top": "the guest", "at_the_end": {"neighbours": {"Nb": {"count": 5, "shortest_Å": 2.71, "mean_Å": 2.92}, "Ni": {"count": 8, "shortest_Å": 2.38, "mean_Å": 2.58}}, "charge_e": 1.25, "volume_Å³": 9.9, "moment_μB": 0.0}, "jump_Å": 2.63, "neighbours_left_behind": 7, "other_atoms_that_moved_over_1_Å": ["Ni 2.4", "Ni 1.8", "Ni 1.1"], "band": [[0.0, 0.0], [0.1, 0.1], [0.5, 0.34], [0.8, 0.43], [1.2, 0.36], [1.3, 0.83], [1.5, 0.99], [1.6, 1.07], [1.8, 1.14], [2.3, 0.97], [2.6, 0.88]], "other_bands'_tops_eV": ["1.16", "1.85", "1.71 (unfinished)", "2.37 (unfinished)", "2.71 (unfinished)", "2.72 (unfinished)"], "moved_with_spin": false, "rise_in_the_cell's_pressure_from_start_to_top_GPa": 0.68}}, {"cell": 3, "took_the_site_of_a_host_atom": "Ni", "solution_energy_eV": {"r²SCAN": -0.53, "PBEsol": -0.53, "RPBE": -0.43}, "barrier_eV": {"PBEsol": 2.23, "RPBE": 2.05}, "top_over_the_element_eV": {"PBEsol": 1.7, "RPBE": 1.63}, "end_over_start_eV": {"PBEsol": 1.46, "RPBE": 1.32}, "log10_of_the_hop's_rate_per_s": {"100 °C": {"r²SCAN": -16.3, "PBEsol": -17.2, "RPBE": -14.8, "spread": 2.4}, "400 °C": {"r²SCAN": -3.0, "PBEsol": -3.5, "RPBE": -2.2, "spread": 1.3}}, "in_r²SCAN": {"start's_distance_from_the_void_Å": 1.9, "at_the_start": {"neighbours": {"Nb": {"count": 6, "shortest_Å": 2.67, "mean_Å": 2.95}, "Ni": {"count": 7, "shortest_Å": 2.39, "mean_Å": 2.66}}, "charge_e": 1.18, "volume_Å³": 10.5, "moment_μB": 0.0}, "host_atoms_displaced_over_1_Å_at_the_start": {"Ni": 2}, "rise_in_the_cell's_pressure_on_insertion_GPa": 2.33, "estimated_change_at_a_relaxed_volume_eV": {"solution_energy": -0.11, "barrier": -0.11}, "at_the_top": {"neighbours": {"Nb": {"count": 6, "shortest_Å": 2.69, "mean_Å": 3.09}, "Ni": {"count": 8, "shortest_Å": 2.13, "mean_Å": 2.65}}, "charge_e": 1.24, "volume_Å³": 10.1, "moment_μB": 0.0}, "moving_most_across_the_top": "the guest", "at_the_end": {"neighbours": {"Nb": {"count": 6, "shortest_Å": 2.8, "mean_Å": 2.93}, "Ni": {"count": 6, "shortest_Å": 2.21, "mean_Å": 2.39}}, "charge_e": 1.16, "volume_Å³": 9.4, "moment_μB": 0.0}, "jump_Å": 2.39, "neighbours_left_behind": 6, "other_atoms_that_moved_over_1_Å": ["Nb 2.1", "Ni 1.8", "Ni 1.8"], "band": [[0.0, 0.0], [0.2, 0.21], [0.2, 0.65], [0.5, 1.21], [1.0, 1.77], [1.5, 2.05], [1.9, 1.95], [2.1, 1.82], [2.3, 1.71], [2.3, 1.55], [2.4, 1.46]], "other_bands'_tops_eV": ["2.05", "2.22", "2.40 (unfinished)", "2.44 (unfinished)", "2.45 (unfinished)", "2.82 (unfinished)"], "moved_with_spin": false, "rise_in_the_cell's_pressure_from_start_to_top_GPa": 0.94}}], "run_times": ["a search for paths on the learned potential PET-MAD-S 1.6 (101 atoms): 3,540 s on 16 vCPUs (AMD EPYC).", "r²SCAN relaxations and elastic bands in our DFT code, for a guest in a void, 19 runs (101 atoms): 35 to 120 s each on one H100.", "searches for saddles and their ends with a learned potential, and not DFT, 9 runs (101 atoms): 53 to 159 s each on one shared H100.", "searches for lower electronic states, and single points in r²SCAN, PBEsol and RPBE, in our DFT code, 6 runs (101 atoms): 124 to 153 s each on one H100.", "a search for paths on the learned potential PET-MAD-S 1.6, 3 runs (101 atoms): 1,349 to 3,249 s each on 4 vCPUs (AMD EPYC).", "r²SCAN relaxation of an element's crystal in our DFT code (2 atoms): 12 s on 8 vCPUs (AMD EPYC).", "PBEsol relaxation of an element's crystal in our DFT code (2 atoms): 8 s on 8 vCPUs (AMD EPYC).", "RPBE relaxation of an element's crystal in our DFT code (2 atoms): 8 s on 8 vCPUs (AMD EPYC).", "searches for lower electronic states, and single points in r²SCAN, PBEsol and RPBE, in our DFT code, 3 runs (100 atoms): 40 to 52 s each on one H200."]}